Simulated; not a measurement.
{"formula": "TiCl4", "space_group": "P2_1/c", "property": "relaxed structure and ground state", "method": {"name": "LDA", "program": "dft", "in_general": "The crystal is relaxed with density functional theory in a plane-wave PAW code, using LDA, the local density approximation, with spin. DFT starts from a learned potential's guess (PET-MAD or PET-OMat) where that lies near the starting structure, and from the starting structure too where the guess goes far. A few collinear magnetic orders are tried wherever a moment survives, and the relaxation keeps the starting symmetry unless such an order lowers it. All this is at 0 K, for perfectly ordered crystals, without zero-point energy, spin–orbit coupling, a Hubbard U or long-range dispersion forces.", "caveats": ["Its PAW files were made for PBE, and in tests two programs' LDA formation energies typically differed by 0.01 eV per atom, and by 0.02 in oxides."]}, "structure": {"cell": {"a": 9.236, "b": 6.199, "c": 9.25, "beta": 102.45}, "sites": [["Ti", "4e", 0.2518, 0.0793, 0.3723], ["Cl", "4e", 0.0645, 0.0772, 0.188], ["Cl", "4e", 0.1903, 0.5846, 0.055], ["Cl", "4e", 0.3132, 0.0918, 0.9301], ["Cl", "4e", 0.4321, 0.587, 0.8061]], "relaxed_in": "LDA", "starting_structure": "a measured one from the Crystallography Open Database", "before_relaxation": {"space_group": "P2_1/c", "cell": {"a": 9.67, "b": 6.474, "c": 9.682, "beta": 102.17}, "sites": [["Ti", "4e", 0.2491, 0.0767, 0.3667], ["Cl", "4e", 0.0686, 0.0749, 0.1911], ["Cl", "4e", 0.1932, 0.5797, 0.0447], ["Cl", "4e", 0.3102, 0.1077, 0.9235], ["Cl", "4e", 0.4228, 0.5833, 0.8043]]}}, "values": {"volume_Å3_per_atom": 25.86, "density_g_per_cm3": 2.44, "formation_energy_eV_per_atom": -1.739, "band_gap_eV": 3.15, "least_direct_gap_eV": 3.21, "magnetic_order": "none"}, "measured": ["Measured at 150 K: a = 9.670 Å, b = 6.474 Å, c = 9.682 Å and β = 102.17° (Dawson et al., Acta Crystallographica E, 2002; COD 2201249). The relaxed volume is 12.7% smaller. In the measured cell, the relaxed fractional coordinates put every atom within 0.13 Å of its measured place."], "notes_on_the_results": {"notes": ["Relaxed TiCl₄: space group P2_1/c, 20 atoms in the primitive cell, 25.86 Å³ per atom, 2.44 g/cm³", "Neighbours: Ti has 4 Cl (3 at 2.15 and 1 at 2.16 Å) [TiCl₄ tetrahedron]. Cl1 has 1 Ti at 2.15 Å. Cl2 has 1 Ti at 2.15 Å. Cl3 has 1 Ti at 2.15 Å. Cl4 has 1 Ti at 2.16 Å.", "The strongest bonds, judged by their lengths, form separate TiCl₄ groups, and the shortest contact between those is Cl–Cl at 3.51 Å.", "Formation energy: −1.739 eV per atom, from ω-Ti (space group P6/mmm; LDA puts this form 24 meV per atom lower than hcp Ti) and Cl₂ molecules.", "Magnetism: no moments survive from a start with parallel spins.", "Band gap (LDA): 3.15 eV, indirect, from a point near k = (0.33, 0, 0.33) to a point near k = (0, 0.43, 0). The least direct gap is 3.21 eV, at a point near k = (0, 0.43, 0). Here k is in the reciprocal axes of the conventional cell."]}, "run_times": {"this_calculation": ["LDA single point (20 atoms, 18 k-points, spin-polarised): 12 s on 4 vCPUs (AMD EPYC).", "LDA relaxation, 2 runs (20 atoms): 5 s (72 k-points, 2 steps) and 7 s (18 k-points, 7 steps) on 16 vCPUs (AMD EPYC).", "LDA single point with band energies, 2 runs (20 atoms, 16 k-points): 7 s (bands at 47 k-points) and 12 s (bands at 73 k-points) on 16 vCPUs (AMD EPYC).", "LDA single point with band energies (20 atoms, 16 k-points, bands at 9 k-points): 8 s on 4 vCPUs (AMD EPYC).", "Together these used 9.6 vCPU-minutes."]}}